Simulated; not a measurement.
{"formula": "GaAl2P3", "space_group": "Cc", "property": "infrared spectrum", "method": {"name": "r²SCAN, from the harmonic vibrations at Γ and the Born charges", "program": "dft", "known_error": "In our tests of r²SCAN on 200 measured infrared and Raman lines of 41 crystals, half of the frequencies were within 1.6% and nine in ten within 7%, soft ones worst, but no intensity was compared with a measurement."}, "notes": ["By symmetry, the optical modes are 16A′ + 17A″, seen in both Raman and infrared spectra.", "The lines are at their harmonic, transverse frequencies. Stability away from Γ wasn't calculated. Only some are described one by one, mostly the strongest. Intensities are areas, averaged over directions and for a mole of the formula as it's written. A relative one has the largest as 100. Brackets give the direction of the field that is absorbed. Only the main shares of the kinetic energy are given. A line with no motion named may still stretch bonds.", "The remaining notes are on the crystal's structure and ground state.", "The gap in r²SCAN is typically 20 to 30% too narrow, by our tests."], "structure": {"cell": {"a": 6.702, "b": 11.606, "c": 6.701, "beta": 109.48}, "sites": [["Ga", "4a", 0, 0.0831, 0], ["Al", "4a", 0.0002, 0.2498, 0.5001], ["Al", "4a", 0.4997, 0.0833, 0.5], ["P", "4a", 0.3749, 0.4168, 0.1252], ["P", "4a", 0.3752, 0.2502, 0.6251], ["P", "4a", 0.3749, 0.0834, 0.125]], "relaxed_in": "r²SCAN", "starting_structure": "a calculated one from the Alexandria database"}, "values": {"infrared_active_lines": 33, "strongest_line_cm-1": 437, "its_intensity_km_per_mol": 713, "total_intensity_km_per_mol": 2683, "highest_polar_longitudinal_frequency_cm-1": 484, "lines": [{"frequency_cm-1": 96, "symmetry": "A″ (∥ b)", "relative_intensity": 0, "raman_active": true, "kinetic_energy": "Ga 52%, P 33%"}, {"frequency_cm-1": 357, "symmetry": "A′ (⊥ b)", "relative_intensity": 19, "raman_active": true, "kinetic_energy": "P 77%, Ga 19%", "motion": "stretches Ga–P"}, {"frequency_cm-1": 404, "symmetry": "A″ (∥ b)", "relative_intensity": 19, "raman_active": true, "kinetic_energy": "Al 58%, P 40%", "motion": "stretches Al–P"}, {"frequency_cm-1": 408, "symmetry": "A′ (⊥ b)", "relative_intensity": 26, "raman_active": true, "kinetic_energy": "Al 52%, P 46%", "motion": "stretches Al–P"}, {"frequency_cm-1": 422, "symmetry": "A′ (⊥ b)", "relative_intensity": 14, "raman_active": true, "kinetic_energy": "P 50%, Al 50%", "motion": "stretches Al–P"}, {"frequency_cm-1": 427, "symmetry": "A″ (∥ b)", "relative_intensity": 23, "raman_active": true, "kinetic_energy": "P 53%, Al 46%", "motion": "stretches Al–P"}, {"frequency_cm-1": 437, "symmetry": "A″ (∥ b)", "relative_intensity": 8, "raman_active": true, "kinetic_energy": "P 53%, Al 47%", "motion": "stretches Al–P"}, {"frequency_cm-1": 437, "symmetry": "A′ (⊥ b)", "relative_intensity": 100, "raman_active": true, "kinetic_energy": "Al 53%, P 47%", "motion": "stretches Al–P"}, {"frequency_cm-1": 443, "symmetry": "A″ (∥ b)", "relative_intensity": 64, "raman_active": true, "kinetic_energy": "P 52%, Al 48%", "motion": "stretches Al–P"}, {"frequency_cm-1": 444, "symmetry": "A′ (⊥ b)", "relative_intensity": 76, "raman_active": true, "kinetic_energy": "P 52%, Al 48%", "motion": "stretches Al–P"}], "all_absorbing_lines_cm-1": [96, 98, 125, 134, 143, 156, 173, 180, 195, 197, 277, 278, 295, 295, 316, 334, 338, 342, 343, 357, 364, 398, 404, 408, 411, 418, 422, 427, 437, 437, 438, 443, 444], "their_relative_intensities": [0, 0, 0, 0, 0, 0, 1, 0, 0, 0, 3, 1, 1, 0, 1, 3, 7, 0, 4, 19, 1, 0, 19, 26, 3, 2, 14, 23, 8, 100, 1, 64, 76]}, "ground_state": {"method": "r²SCAN", "program": "dft", "energy_above_hull_meV_per_atom": 3, "magnetic_order": "none"}, "notes_on_the_results": {"notes": ["The Born charges, as means over directions and each element's atoms, are 2.22 for Ga, 2.22 for Al and −2.22 for P."]}, "run_times": {"this_property": ["r²SCAN DFPT Γ-point phonons, permittivity and Born charges with their ground state (12 atoms, 4×4×4 k-mesh, 6×6×6 k-mesh for the field's response in a reduced basis): 8.3 min on 16 vCPUs (AMD EPYC)."]}}